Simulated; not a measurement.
{"formula": "Mg4IrIn3", "space_group": "P4/mmm", "property": "Mössbauer parameters", "of": {"nucleus": "193Ir"}, "method": {"name": "r²SCAN", "program": "dft", "known_error": "These runs use's own PAW data, which differ from the ground state's."}, "notes": ["Spin–orbit coupling is left out, which can move the gradients at and beside Ir and In. In our tests it moved some heavy elements' by next to nothing, and Bi's in Bi₂Se₃ by over half."], "values": {"sites": {"Ir": {"isomer_shift_mm_per_s": -0.09, "quadrupole_splitting_mm_per_s": 3.28, "Vzz_1e21_V_per_m2": 21.3, "asymmetry": 0, "Vzz_axis": "along c"}}}, "structure": {"cell": {"a": 3.174, "c": 16.33}, "sites": [["Mg", "2g", 0, 0, 0.0891], ["Mg", "2g", 0, 0, 0.3627], ["Ir", "1c", 0.5, 0.5, 0], ["In", "1d", 0.5, 0.5, 0.5], ["In", "2h", 0.5, 0.5, 0.2276]], "relaxed_in": "r²SCAN", "starting_structure": "a calculated one from the Alexandria database"}, "ground_state": {"method": "r²SCAN", "program": "dft", "energy_above_hull_meV_per_atom": 46, "magnetic_order": "none"}, "notes_on_the_results": {"notes": ["The parameters are for atoms at rest. Velocities are for the γ ray of 73 keV. The splitting has the sign of eQVzz, for the ground level's tabulated quadrupole moment Q of +751 mb (Stone, IAEA, INDC(NDS)-0833, 2021).", "By Löwdin's projections in the DFT code, Ir's d orbitals hold 8.66 electrons, and dxy + dx²−y² − (dxz + dyz)/2 − dz² is −0.10, with z along the axis of Vzz. These counts move charge from anions to cations, so they compare only between sites with like neighbours, and to about 0.03 electron. A positive imbalance makes Vzz more positive, but uneven p orbitals, which aren't counted, often outweigh it.", "The isomer shift is against Ir metal, from the density at the nucleus by a straight line that is fitted to the measured shifts of 7 sites. So few sites make the known error itself unsure, and five of them are complex ions, which we calculated in salts of our own choice."]}, "run_times": {"this_property": ["r²SCAN single point with electric field gradients (8 atoms, 2,400 k-points): 87 s on 4 vCPUs (Intel Xeon).", "r²SCAN single point with electric field gradients on a coarser k-mesh as a check (8 atoms, 1,176 k-points): 40 s on 4 vCPUs (Intel Xeon).", "r²SCAN single point (8 atoms, 512 k-points): 18 s on 4 vCPUs (AMD EPYC).", "Together these used 9.7 vCPU-minutes."]}}